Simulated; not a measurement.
{"formula": "Li4Tb3BiS8", "space_group": "R-3m", "property": "orbital make-up of the electronic states", "method": {"name": "r²SCAN, with Löwdin's projections of the states", "program": "our DFT code", "known_error": "In our tests on 61 crystals, our DFT code and VASP agreed within 0.05 eV on a centre and 1 point on a share nine times in ten, but another choice of orbitals often changes a share by 10 to 60% of itself, and typically moves a centre by 0.1 eV, or by 0.3 for an early metal's d and 0.7 for a metal's p."}, "notes": ["Our DFT code projects the states on free atoms' orbitals, made orthogonal by Löwdin's method, and our own script averages over energy, so counts and shares are approximate.", "A shell's centre is the mean energy of the middle 80% of its filled states, over all its element's atoms, and its marks are the means around their 10% and 90% points. Its count includes its share of the bonds, so a formally empty shell has one too.", "Energies are from the valence-band top, and states are counted down to −17 eV. A shell may have gaps between its marks, so its centre is a mean and needn't be a level. Weight in a distant band can pull a mark far out, and the centre too.", "The shares of the highest filled and the lowest empty state are means over any states that are degenerate with them. Those within 0.3 eV can differ, since a flatter band nearby can outweigh that state.", "The rest of the states lies in shells that aren't named, such as most elements' outer s, or in no orbital, as between the atoms. Most metals' empty p shells aren't projected on, so their neighbours' counts and shares take in part of that weight.", "The d shell of Tb is wide enough to take in part of the neighbours' states, so its weight in the filled states can be too high.", "These states are calculated without spin–orbit coupling, which would split Bi 6p.", "The remaining notes are on the crystal's structure and ground state.", "Tb is calculated as trivalent, with its 4f electrons held in the core, so their moment and levels are left out. Its PAW file is pslibrary's, regenerated with an added f projector that was set by agreement with VASP.", "The gap in r²SCAN is usually too narrow, but the 4f levels that are left out, above all Pr's and Tb's, can really lie inside a wide gap, and make the real one narrower still.", "With spin–orbit coupling a gap in r²SCAN is usually too narrow, so it needn't be nearer the real one than the gap without.", "The ground state's values with spin–orbit coupling are our DFT code's without it, plus the changes that VASP finds in r²SCAN, since our DFT code can't add it with our PAW files that hold 4f electrons in the core."], "caution": "The crystal's structure or ground state is in some doubt; see the notes after the results.", "structure": {"cell": {"a": 7.882, "c": 18.612}, "sites": [["Li", "3a", 0, 0, 0], ["Li", "9e", 0.5, 0, 0], ["Tb", "9d", 0.5, 0, 0.5], ["Bi", "3b", 0, 0, 0.5], ["S", "6c", 0, 0, 0.2497], ["S", "18h", 0.1641, 0.8359, 0.0821]], "relaxed_in": "r²SCAN", "starting_structure": "a calculated one from the Alexandria database"}, "values": {"filled_shells": {"Tb 5d": {"electrons_per_atom": 1.8, "centre_eV": null, "lower_mark_eV": null, "upper_mark_eV": -1.3}, "Bi 6s": {"electrons_per_atom": 2.0, "centre_eV": -9.48, "lower_mark_eV": -13.1, "upper_mark_eV": -1.0}, "Bi 6p": {"electrons_per_atom": 2.1, "centre_eV": null, "lower_mark_eV": null, "upper_mark_eV": -2.3}, "S 3p": {"electrons_per_atom": 4.9, "centre_eV": -1.97, "lower_mark_eV": -3.5, "upper_mark_eV": -0.8}}, "shares_within_0.3_eV_of_the_valence_band_top_percent": {"S 3p": 75, "Bi 6s": 14, "Tb 5d": 8, "Bi 6p": 1, "the rest": 2}, "shares_within_0.3_eV_of_the_conduction_band_bottom_percent": {"Tb 5d": 81, "S 3p": 8, "the rest": 10}, "shares_of_the_highest_filled_state_percent": {"S 3p": 78, "Bi 6s": 14, "Tb 5d": 7, "the rest": 1}, "shares_of_the_lowest_empty_state_percent": {"Tb 5d": 84, "S 3p": 7, "the rest": 9}}, "ground_state": {"method": "r²SCAN", "program": "our DFT code", "energy_above_hull_meV_per_atom": 2, "magnetic_order_without_4f_moments": "none"}, "notes_on_the_results": {"notes": ["Part of Tb 5d lies far down, among the s bands, which pull its lower mark down to −11.8 eV, and can pull its centre too, which comes out at −3.47 eV, so neither is given as a value.", "Part of Bi 6p lies far down, among the s bands, which pull its lower mark down to −11.9 eV, and can pull its centre too, which comes out at −4.50 eV, so neither is given as a value.", "The remaining notes are on the crystal's structure and ground state.", "The ground state's band edges weren't searched for again with spin–orbit coupling, so its gap with that may be too wide."]}, "run_times": {"this_property": ["Our DFT code, r²SCAN single point with density of states (16 atoms, 4×4×4 k-mesh, 9×9×9 k-mesh for the density of states): 20 s on 16 vCPUs (Intel Xeon)."]}}